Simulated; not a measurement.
{"formula": "MgRuGe2", "space_group": "Cmcm", "property": "orbital make-up of the electronic states", "method": {"name": "r²SCAN, with Löwdin's projections of the states", "program": "our DFT code", "known_error": "In our tests on 61 crystals, our DFT code and VASP agreed within 0.05 eV on a centre and 1 point on a share nine times in ten, but another choice of orbitals often changes a share by 10 to 60% of itself, and typically moves a centre by 0.1 eV, or by 0.3 for an early metal's d and 0.7 for a metal's p."}, "notes": ["Our DFT code projects the states on free atoms' orbitals, made orthogonal by Löwdin's method, and our own script averages over energy, so counts and shares are approximate.", "A shell's centre is the mean energy of the middle 80% of its filled states, over all its element's atoms, and its marks are the means around their 10% and 90% points. Its count includes its share of the bonds, so a formally empty shell has one too.", "Energies are from the Fermi level, and states are counted down to −12 eV, or −17 for Ge 4s and Ge 4p. A shell may have gaps between its marks, so its centre is a mean and needn't be a level. Weight in a distant band can pull a mark far out, and the centre too.", "Densities of states are of both spins, and are converged to about 5%, except beside narrow peaks and in dips. Those at the Fermi level are averaged over about 0.1 eV, so beside a steep edge they take in its tail.", "The rest of the states lies in shells that aren't named, such as most elements' outer s, or in no orbital, as between the atoms. Most metals' empty p shells aren't projected on, so their neighbours' counts and shares take in part of that weight."], "values": {"filled_shells": {"Ru 4d": {"electrons_per_atom": 7.6, "centre_eV": -2.95, "lower_mark_eV": -5.5, "upper_mark_eV": -1.4}, "Ge 4s": {"electrons_per_atom": 1.5, "centre_eV": -9.21, "lower_mark_eV": -11.9, "upper_mark_eV": -4.2}, "Ge 4p": {"electrons_per_atom": 2.9, "centre_eV": -4.04, "lower_mark_eV": -8.6, "upper_mark_eV": -1.2}}, "states_at_the_fermi_level_per_eV_per_atom": 0.24, "mean_states_per_eV_per_atom_in_ranges_from_the_fermi_level": {"−1.5 to 0 eV": 0.28, "−0.3 to 0 eV": 0.17, "0 to 0.3 eV": 0.32, "0 to 1.5 eV": 0.4}, "shares_at_the_fermi_level_percent": {"Ru 4d": 59, "Ge 4p": 26, "Ge 4s": 8, "the rest": 7}, "states_at_the_fermi_level_per_eV_per_atom_of_its_element": {"Ru 4d": 0.56, "Ge 4s": 0.038, "Ge 4p": 0.12}}, "structure": {"cell": {"a": 3.263, "b": 9.833, "c": 7.929}, "sites": [["Mg", "4c", 0, 0.0493, 0.25], ["Ru", "4c", 0, 0.7753, 0.25], ["Ge", "8f", 0, 0.3647, 0.0307]], "relaxed_in": "r²SCAN", "starting_structure": "a calculated one from the Alexandria database"}, "ground_state": {"method": "r²SCAN", "program": "our DFT code", "energy_above_hull_meV_per_atom": 62, "magnetic_order": "none"}, "notes_on_the_results": {"notes": ["Within 1.5 eV of the Fermi level the density of states, per eV and atom and averaged over about 0.1 eV, is highest (0.47) at +0.40 eV. Within 1.5 eV of the Fermi level it is lowest (0.15) at −0.20 eV."]}, "run_times": {"this_property": ["Our DFT code, r²SCAN single point with density of states (8 atoms, 605 k-points, 3,969-point k-mesh for the density of states): 28 s on 16 vCPUs (AMD EPYC)."]}}